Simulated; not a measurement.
{"formula": "SnO2", "space_group": "P4_2/mnm", "property": "point defect", "of": {"defect": "Co on Sn's site"}, "method": {"name": "r²SCAN supercell at one k-point, searched from several starting structures in PBEsol, corrected for its size, and set against HSE06's band edges, with the energies of the states that are stable or nearly so from a larger supercell of 144 atoms", "program": "VASP 6.6.1, with our DFT code for the band edges and the permittivity, and pydefect 0.10.1 for the correction", "known_error": "Twenty-nine levels of Ti to Cu, nearly all in tetrahedral semiconductors, were 0.2 eV from measured ones on average, but both in gaps of over 3.5 eV were 0.8 too high; formation energies were 0.5 eV off for Schottky and Frenkel pairs, nearly all in halides, and a like calculation of neutral oxygen vacancies was 0.8 eV off; those tests had no larger supercell. This method failed a later check on 3d metals on a host atom's site, though it would have passed without the cases in Ge. It missed 8 of 35 measured levels, and we allowed at most a fifth. With each missed one put at a band edge, it was off by 19% of the gap on average, and a guess of mid-gap by 23%. That leaves out 10 more, which it hadn't been run for. Of the 19 in hosts other than Ge it missed 1, and was off by 10%, against that guess's 24%."}, "notes": ["Charges from +3 to −3 were calculated, in a supercell of 72 atoms whose images lie 9.5 Å apart. There, at one mean-value k-point, away from Γ, VASP relaxed 40 defect structures with PBEsol, and then, with r²SCAN, the best at each charge that the defect held. A relaxation stops, often at its first step in the second functional, once it is predicted to gain under 4 meV more in the first or 8 meV in the second, and that gain is counted. One that runs out of steps may have up to 50 meV left. The size correction (after Kumagai and Oba) uses a static permittivity of 9.6 to 11.9 by axis.", "O₂ is taken as no richer than at 1000 K and 1 bar, and all else is at 0 K.", "The remaining notes are on the crystal's structure and ground state.", "The gap of an oxide of Zn, Cd, In or tetravalent Sn in r²SCAN is often half the real one."], "caution": "Some of these results are doubtful; see the notes after them.", "structure": {"cell": {"a": 4.76, "c": 3.201}, "sites": [["Sn", "2a", 0, 0, 0], ["O", "4f", 0.3059, 0.3059, 0]], "relaxed_in": "r²SCAN", "starting_structure": "a measured one from the Crystallography Open Database"}, "values": {"host_band_gap_eV": 2.84, "stable_charges": [1, 0, -1], "further_charges_may_be_stable": true, "transition_levels": [{"charges": "+1/0", "above_valence_band_eV": 0.79, "below_conduction_band_eV": 2.05}, {"charges": "0/-1", "above_valence_band_eV": 1.99, "below_conduction_band_eV": 0.85}], "formation_energy_with_fermi_level_at_valence_band_top_eV": {"+3": 1.58, "+2": 1.42, "+1": 1.05, "0": 1.84, "-1": 3.83, "-2": 7.0}, "formation_energy_with_fermi_level_in_mid_gap_eV": 1.84, "growth_for_these_energies": {"favours_the_defect": "most", "chemical_potentials_from_elements_at_0_K_eV": {"Co": -1.72, "Sn": -3.41}, "in_equilibrium_with": ["O₂ gas at 1000 K and 1 bar", "solid Co₃O₄ from the Materials Project"]}, "unpaired_electrons": {"+1": 2, "0": 1, "-1": null}, "capture_of_a_carrier": {"charge_before": 1, "captures": "electron", "zero_phonon_line_eV": 2.05, "relaxation_energy_eV": 0.5, "mean_phonon_energy_meV": 71, "huang_rhys_factor": 7.1, "classical_barrier_to_nonradiative_capture_eV": 1.18, "emission_peak_if_radiative_eV": 1.54, "emission_width_at_300_K_eV": 0.48}}, "ground_state": {"method": "r²SCAN", "program": "our DFT code", "energy_above_hull_meV_per_atom": 0, "magnetic_order": "none"}, "notes_on_the_results": {"notes": ["Aligned by the mean electrostatic potential, HSE06's valence-band top lies 0.90 eV below r²SCAN's, and its conduction-band bottom 0.15 eV above r²SCAN's, whose gap is 1.80 eV with the supercell's settings. These values leave out spin–orbit coupling, which hardly changes the ground state's gap. Unless it is said below, a deep level stays put while those edges move, so its depth changes by that edge's shift.", "With r²SCAN, VASP also relaxed the states that are stable or nearly so in a larger supercell, of 144 atoms whose images lie 13.5 Å apart, and corrected them likewise. That changed their energies by +0.03 eV at +1, −0.02 eV at 0 and +0.01 eV at −1. The results include those changes, while the structures, the relaxation that follows a capture and any other state's energy are the first cell's. Counting from the valence-band top, the first cell alone gave (+1/0) at 0.84 eV; (0/−1) at 1.95 eV.", "At a charge of −1, with four unpaired electrons and 79% of the atoms' spin on one Co, it has 6 O at 2.00 to 2.03 Å, where Sn had 6 O at 2.06 Å. At a charge of 0, with one unpaired electron and 86% of the atoms' spin on one Co, it has 6 O at 1.93 Å, where Sn had 6 O at 2.06 Å. At a charge of +1, with two unpaired electrons and 69% of the atoms' spin on one Co, it has 6 O at 1.89 Å, where Sn had 6 O at 2.06 Å.", "At a charge of +3 it or the atoms near it can rearrange, but the best such structure that was found misses being stable by 0.53 eV where it comes nearest: it has 6 O at 1.78 to 1.94 Å, where Sn had 6 O at 2.06 Å, and one O atom has moved 1.0 Å off its site, and two O have formed a bond of 1.47 Å.", "At a charge of +1 the defect can capture an electron from the conduction-band bottom, which frees 2.05 eV. The atoms then move, by 0.8 amu^½ Å in mass-weighted distance, and give 0.50 eV to phonons, so the emission peaks at 1.54 eV. Of that relaxation, 0.28 eV is the correction for the cell's size, mostly for the ions' polarisation beyond it. The motion and its forces are only those within the cell. By the forces that set off that motion, the phonons' mean energy is 71 meV, and so the Huang–Rhys factor is 7.1. That makes the band 0.45 eV wide at half its height in the cold, and 0.48 eV at 300 K. The two states' parabolas cross 1.2 eV up, which is the classical barrier to capture without light. Any error in HSE06's gap passes into these energies. Stiff modes rule the phonons' mean energy, so the Huang–Rhys factor is a lower bound. This isn't the light of a transition within Co's own d or f shells, which wasn't calculated. In our tests in GaN, this method's emission peaks were 0.15 to 0.9 eV too low.", "Where Co has a partly filled d or f shell, its levels are less sure, since r²SCAN misplaces such a shell. The spin isn't settled, since in the first supercell, with no unpaired electrons the charge of −1 lies only about 0.06 eV higher than with four. At a charge of +3 a state with two unpaired electrons lay lowest in PBEsol, but had some of its charge in a band. So the one that was kept, with no unpaired electrons, may be an excited state, and that charge more stable than it seems. At a charge of −2 a state with one unpaired electron lay lowest in PBEsol, but had some of its charge in a band. So the one that was kept, with three unpaired electrons, may be an excited state, and that charge more stable than it seems.", "At a charge of +2, where it isn't stable, the last carriers may be the band's own, which only so small a cell holds near the defect. The level (+1/0) lies inside r²SCAN's own valence band, and would leave the gap if it moved with that edge to HSE06's. Only the nearest neighbours are listed, so longer bonds may be left out. HSE06 often makes so wide a gap too narrow, by a few tenths of an eV or, in the widest, by over 2 eV, so levels may lie further from one edge or both than is given, and one just inside the true gap may be missed. The edges' error also passes into the formation energies of charged states, and of those with a shallow or localised carrier.", "This defect has settled charges or levels only in r²SCAN, so no other functional confirms them.", "Across a series of dopants on Sn's site in this crystal, r²SCAN, HSE06 and DD-RSH-CAM only partly agree on the trend of the levels that all three give as values. Among 12 dopants, 15 pairs of those levels have the same charges and lie at least 5% of the gap apart in some functional, and all three put 10 of these pairs in the same order. That leaves out any level that one of them doesn't settle, on which they may agree less. On whether a dopant can turn positive, negative, both or neither anywhere in the gap, they agree for 8 of the 12 whose stable charges all three give."]}, "run_times": {"this_property": ["Our DFT code, r²SCAN single point (6 atoms, 175 k-points): 2 s on 4 vCPUs (AMD EPYC).", "Our DFT code, HSE06 single point (6 atoms, 175 k-points): 9 s on 16 vCPUs (AMD EPYC).", "Our DFT code, r²SCAN single point with band energies (6 atoms, 250 k-points, bands at 4 k-points): 5 s on 4 vCPUs (AMD EPYC).", "Our DFT code, r²SCAN DFPT Γ-point phonons, permittivity and Born charges with their ground state (6 atoms, 192 k-points, further k-points of its own for the field's response): 4 s on one H100 GPU.", "pydefect, finite-size charge corrections, 49 runs: 2 to 3 s each on 4 vCPUs (AMD EPYC), summing to 2.0 min.", "Its runs, timed or not, include those on the perfect crystal, and any on an element, but not those behind its hull of competing phases."]}}